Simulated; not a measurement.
{"material": "amorphous Ta₉₃Si₇ oxide", "nominal_atomic_percent": {"O": 71.14, "Si": 2.02, "Ta": 26.84}, "how_its_cells_were_made": "The learned potential PET-MAD-S 1.6 cooled 6 melts of about 97 atoms (starting temperature 4400 to 4500 K) at 96 to 98 K/ps, with its pressure corrected to DFT's, to 45% of their starting temperature, and then to 300 K in a few ps. VASP, in r²SCAN+rVV10 without spin, then relaxed each glass's atoms and volume at 0 K. Springs kept the hot anions from pairing. So fast a quench leaves more disorder than a real glass has, and the composition may really crystallise or unmix.", "cell": "Number 6 of 6. One cell's values scatter about the glass's.", "atoms_in_the_cell": {"O": 69, "Si": 2, "Ta": 26}, "structure": {"method": "A learned potential's quench, last relaxed in r²SCAN+rVV10 by our DFT code.", "cubic_cell_side_angstrom": 11.212, "positions_angstrom": {"O": [[4.77, 2.13, 9.1], [4.05, 3.62, 3.41], [7.92, 3.8, 6.47], [7.85, 7.51, 3.04], [9.47, 5.6, 10.53], [10.57, 10.8, 6.74], [5.24, 7.18, 2.22], [4.47, 0.85, 3.99], [5.69, 9.73, 10.68], [3.29, 7.61, 6.96], [6.07, 8.22, 7.44], [0.04, 6.38, 8.18], [5.71, 3.74, 1.41], [10.12, 5.69, 3.55], [10.09, 8.86, 8.54], [6.48, 1.84, 2.82], [2.97, 5.39, 5.83], [8.22, 1.35, 5.73], [5.56, 6.6, 5.2], [9.22, 3.87, 8.44], [9.79, 0.43, 2.0], [7.23, 11.04, 1.17], [8.21, 10.36, 10.01], [6.1, 5.47, 7.74], [10.84, 7.74, 10.93], [2.41, 5.43, 8.41], [10.36, 2.73, 10.62], [3.58, 8.48, 4.39], [7.59, 10.64, 4.08], [0.95, 8.23, 6.49], [10.1, 8.69, 4.6], [5.32, 9.88, 5.37], [2.73, 1.41, 2.25], [3.52, 8.4, 0.57], [1.48, 10.37, 4.45], [5.32, 3.8, 5.68], [1.83, 6.03, 10.92], [0.69, 1.24, 0.56], [10.29, 3.08, 5.34], [3.93, 4.52, 10.41], [8.51, 2.91, 0.77], [2.04, 8.64, 9.82], [8.24, 6.45, 5.73], [0.51, 5.58, 5.64], [7.87, 5.35, 1.49], [8.72, 1.27, 8.25], [6.32, 6.46, 10.8], [4.69, 1.73, 0.54], [3.31, 10.08, 2.52], [3.08, 11.13, 6.26], [1.57, 3.5, 9.99], [1.7, 3.44, 4.45], [11.15, 3.42, 2.43], [4.14, 10.4, 8.47], [7.17, 4.6, 3.96], [1.97, 7.23, 2.19], [10.85, 0.21, 9.49], [4.52, 7.61, 9.37], [1.03, 9.56, 1.16], [7.93, 10.19, 7.15], [6.91, 3.71, 10.08], [2.24, 1.09, 8.79], [5.64, 0.89, 6.87], [3.21, 2.48, 6.67], [3.08, 10.91, 10.97], [11.14, 2.38, 7.79], [8.13, 7.16, 8.91], [8.82, 2.42, 3.03], [7.72, 8.52, 0.62]], "Si": [[7.2, 9.93, 11.18], [2.39, 4.88, 9.93]], "Ta": [[5.19, 3.15, 10.6], [6.27, 6.91, 8.86], [4.84, 8.05, 6.03], [6.7, 5.03, 5.85], [3.44, 3.71, 5.29], [9.12, 7.08, 4.26], [4.49, 2.1, 2.45], [0.2, 9.63, 5.6], [3.89, 1.0, 7.76], [3.92, 9.29, 9.95], [6.98, 11.17, 5.95], [7.99, 0.59, 2.71], [8.83, 3.93, 10.22], [9.27, 2.54, 6.97], [2.03, 11.16, 1.18], [1.45, 7.85, 0.21], [3.55, 8.11, 2.43], [6.89, 6.96, 1.3], [3.52, 10.55, 4.57], [9.42, 10.66, 8.54], [1.67, 6.42, 6.96], [10.02, 7.15, 9.31], [7.39, 3.7, 2.36], [0.03, 4.22, 4.32], [0.66, 1.88, 9.39], [10.31, 2.18, 1.36]]}}, "density": {"method": "The volume that VASP's r²SCAN+rVV10 gave after the learned potential's quench.", "known_error": "It was 4% from the measured density (root mean square) in 45 oxide glasses and dense films.", "g_per_cm3": 6.91}, "thermal_conductivity": {"method": "Calculated by the harmonic theory of Allen and Feldman, in r²SCAN+rVV10 without spin, by our plane-wave PAW DFT code. That relaxed the cell's atoms again at its volume, to 0.003 eV/Å, and found its force constants by perturbation theory, at 500 eV and Γ. They were interpolated to 4×4×4 wavevectors, with the long-ranged forces of the Born charges. A mode's diffusivity sums its couplings to the others by the heat flux, and we gave that sum's delta function a Gaussian's standard deviation of 1.1 meV, which is four spacings of the lower half of the modes. The modes have Bose–Einstein statistics, and the structure is frozen at every temperature. Anharmonicity, the long free paths of sound waves, any electrons' heat and a film's interfaces are left out.", "known_error": "It usually reads low, and it failed its check on films. For about 55 bulk oxide glasses at room temperature, it gave a median 0.8 of the measured value, and 0.65 to 1.1 for eight in ten. About a quarter of those were measured as diffusivities, which we multiplied by our own heat capacities. For 19 oxide and nitride films the median was 0.8 too, but that range was 0.5 to 1.6, and it predicted the changes between one laboratory's films no better than assuming none. In–Zn and In–Ga–Zn oxides read 0.45 to 0.75, and no oxide of Hf or Zr could be checked. Other temperatures are nearly unchecked, and the cold values can be much lower still, as Si₃N₄'s was at 100 K.", "at_300_k_w_per_m_k": 0.632, "along_x_y_and_z_at_300_k_w_per_m_k": [0.687, 0.579, 0.628], "by_temperature_w_per_m_k": {"100 K": 0.355, "150 K": 0.463, "200 K": 0.537, "250 K": 0.591, "300 K": 0.632, "400 K": 0.686, "500 K": 0.72, "600 K": 0.741}}, "dielectric_response": {"method": "Perturbation theory in r²SCAN+rVV10 by our DFT code, on a shifted 2×2×2 mesh, with the ions' part from the harmonic modes at Γ. One soft mode can dominate that part in a cell.", "known_error": "These weren't themselves checked against measurements. In 356 oxide cells both constants were a median 2% above those of a method in VASP, whose static constant erred by about 25% against measured oxides. That one was 1.6 to 1.8 times too high for five of nine films with much La or Zr, and only 0.4 to 0.6 of the four highest measured constants, those of Nb₂O₅, SrTa₂O₆, LaLuO₃ and a bismuth borate.", "electronic_dielectric_constant": 3.98, "static_dielectric_constant": 15.1, "mean_born_charges_e": {"O": -2.41, "Si": 4.37, "Ta": 6.05}}, "run_times": ["r²SCAN+rVV10 relaxation, perturbation theory with a field and Allen–Feldman sums in our DFT code (97 atoms): 583 s on 16 vCPUs (AMD EPYC)."]}